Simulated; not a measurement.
{"formula": "C17H20Br2O", "space_group": "P2_1", "property": "relaxed structure and formation energy", "method": {"name": "r²SCAN+rVV10", "program": "dft", "known_error": "On molecular and organic crystals with hydrogen in our tests, none with a Hubbard U, it put 14 formation energies 0.1 eV per atom below their measured enthalpies, and made volumes 5% too small, on average. Its competing phases and elements may have used any of our builds. Put on one zero, their energies agreed within 0.13 meV per atom in nine of ten, but about one magnetic run in fifty ended in another state."}, "notes": ["The hull is built from a list of measured and predicted phases of these elements, in the same method. Most of those were relaxed by a learned potential and then loosely by DFT, which in a few left the potential's cell as it was.", "The formation energy leaves out zero-point energy, which matters with so much hydrogen.", "The cohesive energy is relative to free atoms, and not to free molecules.", "An organic compound can lie far above the hull and still keep, since its bonds change only over high barriers.", "The groups are judged by their atoms' distances, and leave out bonds to metals.", "A label such as C1 counts that element's sites, in the structure's order.", "The formation energy is relative to graphite, H₂ molecules, O₂ molecules and solid Br₂.", "Our list of phases has no other structure of this formula, so none was compared.", "In a crystal of molecules, the gap in r²SCAN+rVV10 was typically 35 to 45% narrower than by G₀W₀ in our tests."], "values": {"formation_energy_eV_per_atom": -0.125, "energy_above_hull_meV_per_atom": 120, "cohesive_energy_eV_per_atom": 4.72, "band_gap_eV": 2.64, "gap_is_direct": false, "least_direct_gap_eV": 2.66, "density_g_per_cm3": 1.72, "volume_Å3_per_atom": 9.68, "magnetic_order": "none", "covalent_groups_of_non_metals_per_formula_unit": {"C17H20Br2O": 1}, "dimensions_of_bonding": 0, "is_polar": true, "nearest_neighbours_Å": {"C–H": 1.08, "C–O": 1.21, "C–C": 1.38, "C–Br": 2.01}, "neighbours": {"C1 and C7": "3 C at 1.39 to 1.50 Å", "C2, C3, C5 and C9": "1 H at 1.08 to 1.09 Å and 2 C at 1.38 to 1.40 Å (C–C–C 121°)", "C4 and C17": "3 H at 1.09 Å and 1 C at 1.50 to 1.52 Å", "C6, C8 and C11": "2 H at 1.09 to 1.10 Å (106 to 108° apart) and 2 C at 1.51 to 1.53 Å (C–C–C 109 to 114°)", "C10, C12 and C14": "1 H at 1.10 Å and 3 C at 1.50 to 1.55 Å", "C13": "1 H at 1.09 Å, 2 C at 1.51 and 1.52 Å (C–C–C 112°) and 1 Br at 2.01 Å", "C15": "3 C (2 at 1.51 and 1 at 1.53 Å) and 1 Br at 2.03 Å", "C16": "1 O at 1.21 Å and 2 C at 1.53 Å", "H1, H2, H3, H4, H5, H6, H7, H8, H9, H10, H11, H12, H13, H14, H15, H16, H17, H18, H19 and H20": "1 C at 1.08 to 1.10 Å", "O": "1 C at 1.21 Å", "Br1 and Br2": "1 C at 2.01 to 2.03 Å"}, "lowest_mixture_of_other_formulas": [{"formula": "CH4", "space_group": "I-43m", "share_of_atoms": 0.5, "formation_energy_eV_per_atom": -0.258, "structure_is_from": "the Materials Project"}, {"formula": "C", "share_of_atoms": 0.325}, {"formula": "(H3O)Br", "space_group": "R3m", "share_of_atoms": 0.125, "formation_energy_eV_per_atom": -0.827, "structure_is_from": "the Materials Project"}, {"formula": "HBr", "space_group": "Cmc2_1", "share_of_atoms": 0.05, "formation_energy_eV_per_atom": -0.264, "structure_is_from": "the Materials Project"}], "energy_above_that_mixture_meV_per_atom": 120}, "structure": {"cell": {"a": 10.316, "b": 6.892, "c": 11.626, "beta": 110.55}, "sites": [["C", "2a", 0.0145, 0.0028, 0.018], ["C", "2a", 0.0394, 0.5121, 0.7949], ["C", "2a", 0.0566, 0.0102, 0.1455], ["C", "2a", 0.1168, 0.0018, 0.9532], ["C", "2a", 0.1274, 0.4975, 0.0487], ["C", "2a", 0.176, 0.8571, 0.5177], ["C", "2a", 0.1811, 0.5078, 0.8616], ["C", "2a", 0.2198, 0.8131, 0.6551], ["C", "2a", 0.2228, 0.5, 0.9896], ["C", "2a", 0.2468, 0.5973, 0.6741], ["C", "2a", 0.2818, 0.7857, 0.4621], ["C", "2a", 0.2887, 0.5059, 0.8018], ["C", "2a", 0.3237, 0.5743, 0.4897], ["C", "2a", 0.3321, 0.2989, 0.7782], ["C", "2a", 0.3543, 0.5257, 0.6229], ["C", "2a", 0.3858, 0.3188, 0.6721], ["C", "2a", 0.431, 0.1942, 0.889], ["H", "2a", 0.0017, 0.5189, 0.6955], ["H", "2a", 0.0754, 0.7885, 0.4699], ["H", "2a", 0.1022, 0.8738, 0.8947], ["H", "2a", 0.1033, 0.13, 0.8948], ["H", "2a", 0.1392, 0.858, 0.6904], ["H", "2a", 0.1663, 0.0167, 0.1993], ["H", "2a", 0.1631, 0.4918, 0.1483], ["H", "2a", 0.1522, 0.5218, 0.6162], ["H", "2a", 0.1622, 1.0133, 0.5019], ["H", "2a", 0.2227, 1.0006, 0.0187], ["H", "2a", 0.2444, 0.8077, 0.3629], ["H", "2a", 0.2363, 0.2131, 0.7396], ["H", "2a", 0.3142, 0.8931, 0.7056], ["H", "2a", 0.3322, 0.4962, 0.0438], ["H", "2a", 0.3767, 0.8715, 0.4999], ["H", "2a", 0.3813, 0.5803, 0.8629], ["H", "2a", 0.3854, 0.1781, 0.9601], ["H", "2a", 0.4065, 0.532, 0.4574], ["H", "2a", 0.4554, 0.0501, 0.8633], ["H", "2a", 0.4724, 0.7758, 0.0729], ["O", "2a", 0.441, 0.194, 0.6328], ["Br", "2a", 0.1672, 0.4015, 0.3917], ["Br", "2a", 0.4592, 0.1504, 0.2853]], "relaxed_in": "r²SCAN+rVV10", "before_relaxation": {"source": "a measured one from the Crystallography Open Database", "space_group": "P2_1", "cell": {"a": 10.254, "b": 6.962, "c": 11.58, "beta": 110.2}, "sites": [["C", "2a", 0.0125, 0, 0.0189], ["C", "2a", 0.0402, 0.509, 0.7948], ["C", "2a", 0.0541, 0.005, 0.1444], ["C", "2a", 0.1172, 0.005, 0.9549], ["C", "2a", 0.1253, 0.496, 0.0451], ["C", "2a", 0.1769, 0.856, 0.5182], ["C", "2a", 0.1831, 0.503, 0.8625], ["C", "2a", 0.2173, 0.805, 0.6535], ["C", "2a", 0.2216, 0.496, 0.9864], ["C", "2a", 0.2456, 0.595, 0.6733], ["C", "2a", 0.28, 0.785, 0.4631], ["C", "2a", 0.2884, 0.507, 0.8004], ["C", "2a", 0.3209, 0.572, 0.4898], ["C", "2a", 0.3291, 0.303, 0.7754], ["C", "2a", 0.3561, 0.529, 0.6215], ["C", "2a", 0.3852, 0.323, 0.67], ["C", "2a", 0.4295, 0.198, 0.8831], ["H", "2a", 0.0086, 0.5165, 0.7075], ["H", "2a", 0.0846, 0.8005, 0.4725], ["H", "2a", 0.0997, 0.8976, 0.8965], ["H", "2a", 0.1094, 0.1264, 0.9105], ["H", "2a", 0.1411, 0.8411, 0.6833], ["H", "2a", 0.1507, 0.0055, 0.191], ["H", "2a", 0.1565, 0.4936, 0.1325], ["H", "2a", 0.1579, 0.5279, 0.6233], ["H", "2a", 0.1692, 0.9976, 0.5091], ["H", "2a", 0.2109, 0.9927, 0.0159], ["H", "2a", 0.2407, 0.8033, 0.3728], ["H", "2a", 0.242, 0.225, 0.7447], ["H", "2a", 0.3012, 0.8779, 0.7016], ["H", "2a", 0.3176, 0.4903, 0.0344], ["H", "2a", 0.3649, 0.8643, 0.4946], ["H", "2a", 0.3733, 0.5746, 0.855], ["H", "2a", 0.386, 0.1741, 0.945], ["H", "2a", 0.4042, 0.5454, 0.4662], ["H", "2a", 0.4547, 0.0749, 0.8551], ["H", "2a", 0.4867, 0.7757, 0.0806], ["O", "2a", 0.438, 0.2042, 0.629], ["Br", "2a", 0.1717, 0.408, 0.3942], ["Br", "2a", 0.4628, 0.1503, 0.2878]]}}, "measured": ["Measured at 100 K: a = 10.254 Å, b = 6.962 Å, c = 11.580 Å and β = 110.20° (Journal of the American Chemical Society, 2013; COD 4119550). The relaxed volume is 0.2% smaller. In the measured cell, the relaxed fractional coordinates put every atom but H within 0.09 Å of its measured place, and every H within 0.20 Å. A measured place of H is often rough, above all where it was found with X-rays, which hardly see H and put it too near the atom that it is bonded to."], "notes_on_the_results": {"notes": ["DFT reaches this structure both by itself and after a learned potential has taken the relaxation's first steps. No distortion of lower symmetry was looked for, except any that an order of spins or orbitals brings, so the crystal may be unstable against one.", "The strongest bonds, judged by their lengths, form separate C₁₇H₂₀OBr₂ groups, and the shortest contact between those is H–H at 2.11 Å. Between atoms other than H it is C–O at 3.32 Å.", "No moments survive from a start with parallel spins.", "The band gap is indirect, from the zone-boundary point k = (0.5, 0, 0) to the zone-boundary point k = (0, 0.5, 0.5). The least direct gap lies at the zone-boundary point k = (0.5, 0, 0). Here k is in the reciprocal axes of the conventional cell."]}, "run_times": {"relaxation_and_ground_state": ["The learned potential PET-MAD, first guess at the structure, which DFT may not use (80 atoms): 67 s on 4 vCPUs (AMD EPYC).", "r²SCAN+rVV10 single point, 2 runs (80 atoms, spin-polarised): 49 s (12 k-points) and 74 s (18 k-points) on 16 vCPUs (Intel Xeon).", "r²SCAN+rVV10 relaxation, 3 runs (80 atoms): from 32 s (12 k-points, 12 steps) to 46 s (48 k-points, 2 steps) on 16 vCPUs, summing to 1.9 min.", "r²SCAN+rVV10 single point with band energies, 2 runs (80 atoms, 18 k-points): 23 s (bands at 34 k-points) and 1.9 min (bands at 60 k-points) on 16 vCPUs.", "Together these used 1.7 vCPU-hours."]}}